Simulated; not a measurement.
{"formula": "Ag2GeF6", "space_group": "P2_1/c", "property": "band gap", "method": {"name": "HSE06, without phonons or spin–orbit coupling, but for the values that name the coupling", "program": "dft", "known_error": "In our tests on ten ionic halides to which it gave 4 to 6 eV, HSE06 was 1.1 to 2.6 eV narrower than the measured band gap."}, "notes": ["The change that spin–orbit coupling makes to the gap is from HSE06 made self-consistent with it.", "Coordinates of k are in the reciprocal axes of the conventional cell.", "The remaining notes are on the crystal's structure and ground state.", "The crystal lies 6 meV per atom above another structure of this formula, one from Alexandria in space group P2_1/c too but with its atoms arranged differently."], "values": {"band_gap_eV": 4.22, "gap_type": "indirect", "valence_top_at": "zone-boundary point k = (0.5, 0, 0)", "conduction_bottom_at": "Γ", "least_direct_gap_eV": 4.28, "least_direct_gap_at": "Γ", "band_gap_with_spin_orbit_eV": 4.11, "least_direct_gap_with_spin_orbit_eV": 4.16}, "structure": {"cell": {"a": 5.76, "b": 5.705, "c": 9.539, "beta": 125.2}, "sites": [["Ag", "4e", 0.2754, 0.0441, 0.761], ["Ge", "2a", 0, 0, 0], ["F", "4e", 0.1223, 0.0342, 0.2206], ["F", "4e", 0.2257, 0.7463, 0.0575], ["F", "4e", 0.2872, 0.1852, 0.0399]], "relaxed_in": "r²SCAN", "starting_structure": "a calculated one from the Alexandria database"}, "ground_state": {"method": "r²SCAN", "program": "dft", "energy_above_hull_meV_per_atom": 6, "band_gap_eV": 2.65, "magnetic_order": "none"}, "run_times": {"this_property": ["HSE06 single point (18 atoms, 32 k-points): 19 s on 16 vCPUs (AMD EPYC).", "r²SCAN+SOC single point with band energies (18 atoms, 24 k-points, with a search for the band edges over many further k-points): 11 s on 16 vCPUs (AMD EPYC).", "HSE06 single point with band energies (18 atoms, 24 k-points, bands at 4 k-points): 28 s on 16 vCPUs (AMD EPYC).", "HSE06+SOC single point (18 atoms, 24 k-points): 2.0 min on 16 vCPUs (AMD EPYC).", "Together these used 47 vCPU-minutes."]}}